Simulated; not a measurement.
{"formula": "NaPbRhF6", "space_group": "P4_2nm", "property": "relaxed structure and formation energy", "method": {"name": "r²SCAN", "program": "dft", "known_error": "On oxides and halides in our tests, it missed measured formation enthalpies by 0.07 eV per atom and volumes by 1% on average. Its competing phases and elements may have used any of our builds. Put on one zero, their energies agreed within 0.13 meV per atom in nine of ten, but about one magnetic run in fifty ended in another state."}, "notes": ["A learned potential took the relaxation's first steps, and DFT finished it. No distortion of lower symmetry was looked for, except any that an order of spins or orbitals brings, so the crystal may be unstable against one.", "The values with spin–orbit coupling rest on a further run, with no atom moved. All the others leave it out. In our tests on four compounds of Pb, formation energies lay 0.12 eV per atom below measured enthalpies on average without the coupling, and 0.03 below with it.", "The hull is built from a list of measured and predicted phases of these elements, in the same method. Most of those were relaxed by a learned potential and then loosely by DFT, which in a few left the potential's cell as it was.", "In our tests the cohesive energies of 22 transition metals missed by 0.4 eV per atom on average, and a compound carries its elements' errors in proportion.", "Without spin–orbit coupling, which lowers free atoms of Tl, Pb, Bi and Po, the cohesive energy is too high.", "A label such as F1 counts that element's sites, in the structure's order.", "The formation energy is relative to bcc Na, fcc Pb, fcc Rh and F₂ molecules.", "Our list of phases has no other structure of this formula, so none was compared.", "In our tests on compounds of Rh, Ir, Pd, Pt or Au with oxygen or a halogen, the gap in r²SCAN was typically 30 to 50% narrower than HSE06's, which may itself be too wide.", "With spin–orbit coupling a gap in r²SCAN is usually too narrow, so it needn't be nearer the real one than the gap without."], "values": {"formation_energy_eV_per_atom": -2.326, "energy_above_hull_meV_per_atom": 42, "cohesive_energy_eV_per_atom": 3.95, "band_gap_eV": 2.37, "gap_is_direct": false, "least_direct_gap_eV": 2.42, "density_g_per_cm3": 5.3, "volume_Å3_per_atom": 15.56, "magnetic_order": "none", "formation_energy_with_spin_orbit_eV_per_atom": -2.286, "band_gap_with_spin_orbit_eV": 2.19, "least_direct_gap_with_spin_orbit_eV": 2.23, "dimensions_of_bonding": 3, "is_polar": true, "nearest_neighbours_Å": {"Rh–F": 1.99, "Na–F": 2.31, "Pb–F": 2.39}, "neighbours": {"Na": "6 F (2 at 2.31, 2 at 2.34 and 2 at 2.37 Å) [NaF₆ octahedron, angles 66 to 102°]", "Pb": "6 F (2 at 2.39, 2 at 2.43 and 2 at 2.48 Å) [PbF₆ octahedron, angles 67 to 103°]", "Rh": "6 F at 1.99 Å [RhF₆ octahedron, angles 80 to 96°]", "F1": "1 Rh at 1.99 Å, 1 Na at 2.34 Å and 1 Pb at 2.39 Å", "F2": "1 Rh at 1.99 Å, 1 Na at 2.31 Å and 1 Pb at 2.48 Å", "F3": "1 Rh at 1.99 Å, 1 Na at 2.37 Å and 1 Pb at 2.43 Å"}, "shortest_distances_of_other_pairs_Å": {"Na–Pb": 3.43, "Na–Rh": 3.49, "Pb–Rh": 3.51}, "lowest_mixture_of_other_formulas": [{"formula": "Pb2RhF7", "space_group": "P2_1/c", "share_of_atoms": 0.556, "formation_energy_eV_per_atom": -2.298, "structure_is_from": "the Materials Project"}, {"formula": "Na3RhF6", "space_group": "P2_1/c", "share_of_atoms": 0.278, "formation_energy_eV_per_atom": -2.582, "structure_is_by_analogy": true}, {"formula": "NaRhF4", "space_group": "P2_1/c", "share_of_atoms": 0.167, "formation_energy_eV_per_atom": -2.243, "structure_is_by_analogy": true}], "energy_above_that_mixture_meV_per_atom": 42}, "structure": {"cell": {"a": 5.181, "c": 10.435}, "sites": [["Na", "2a", 0, 0, 0], ["Pb", "2a", 0, 0, 0.3291], ["Rh", "2a", 0, 0, 0.6654], ["F", "4c", 0.1742, 0.1742, 0.8115], ["F", "4c", 0.1875, 0.1875, 0.527], ["F", "4c", 0.2284, 0.2284, 0.1607]], "relaxed_in": "r²SCAN", "before_relaxation": {"source": "a calculated one from the Alexandria database", "space_group": "P4_2nm", "cell": {"a": 5.263, "c": 10.568}, "sites": [["Na", "2a", 0, 0, 0], ["Pb", "2a", 0, 0, 0.329], ["Rh", "2a", 0, 0, 0.6659], ["F", "4c", 0.1751, 0.1751, 0.8123], ["F", "4c", 0.1855, 0.1855, 0.5258], ["F", "4c", 0.2282, 0.2282, 0.162]]}}, "notes_on_the_results": {"notes": ["Through its 6 F, Na shares edges with 1 Pb and 1 Rh, and corners with 4 Pb and 4 Rh. Through its 6 F, Pb shares edges with 1 Na and 1 Rh, and corners with 4 Na and 4 Rh. Through its 6 F, Rh shares edges with 1 Na and 1 Pb, and corners with 4 Na and 4 Pb.", "No moments survive from a start with parallel spins.", "The band gap is indirect, from Γ to a point near k = (0.34, 0.34, 0.5). The least direct gap lies at a point near k = (0.3, 0.3, 0.5). Here k is in the reciprocal axes of the conventional cell."]}, "run_times": {"relaxation_and_ground_state": ["The learned potential PET-MAD, first guess at the structure, which DFT may not use (18 atoms): 9 s on 4 vCPUs (AMD EPYC).", "r²SCAN single point, 3 runs (18 atoms): from 17 s (32 k-points) to 40 s (150 k-points) on 4 vCPUs (Intel Xeon), summing to 92 s.", "r²SCAN relaxation (18 atoms, 36 k-points, 5 steps): 31 s on 4 vCPUs (Intel Xeon).", "r²SCAN single point with band energies (18 atoms, 75 k-points, bands at 44 k-points): 10 s on 16 vCPUs (Intel Xeon).", "r²SCAN single point with band energies, 2 runs (18 atoms, 75 k-points): 32 s (bands at 10 k-points) and 43 s (bands at 29 k-points) on 4 vCPUs (Intel Xeon).", "r²SCAN+SOC single point with band energies, 2 runs (18 atoms, 32 k-points): 16 s (with a search for the band edges over many further k-points) and 36 s (bands at 14 k-points) on 16 vCPUs (Intel Xeon).", "Together these used 30 vCPU-minutes."]}}